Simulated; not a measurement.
{"formula": "Ba2SiTe2S2", "space_group": "P2_1/m", "property": "spin–orbit splittings at the band edges", "method": {"name": "r²SCAN with spin–orbit coupling", "program": "dft", "known_error": "In our tests on 11 semiconductors with no atom heavier than tellurium, r²SCAN's split-off energies were typically 5% under the measured ones (in Carrier and Wei, arXiv:cond-mat/0403409), while its gaps are usually too narrow, and its spin splittings have had only one test against measurement (Sakano et al., arXiv:1205.3005)."}, "notes": ["The bands, and so the gap, were made self-consistent with spin–orbit coupling, with no atom moved.", "The crystal has an inversion, which with time reversal keeps every level twofold, so no band's spins are split.", "Coordinates of k are in the reciprocal axes of the conventional cell.", "The remaining notes are on the crystal's structure and ground state.", "The gap in r²SCAN+rVV10 is typically 20 to 30% too narrow, by our tests.", "With spin–orbit coupling a gap in r²SCAN+rVV10 is usually too narrow, so it needn't be nearer the real one than the gap without."], "structure": {"cell": {"a": 7.223, "b": 6.99, "c": 9.173, "beta": 108.55}, "sites": [["Ba", "2e", 0.2069, 0.25, 0.0474], ["Ba", "2e", 0.2251, 0.25, 0.5578], ["Si", "2e", 0.7971, 0.25, 0.2035], ["Te", "2e", 0.6079, 0.25, 0.3906], ["Te", "2e", 0.6268, 0.25, 0.9188], ["S", "4f", 0.0148, 0.5082, 0.7459]], "relaxed_in": "r²SCAN+rVV10", "starting_structure": "a calculated one from the Open Quantum Materials Database"}, "values": {"r²SCAN_gap_without_the_coupling_eV": 1.89, "r²SCAN_gap_with_the_coupling_eV": 1.78, "valence_top_at": "Γ", "conduction_bottom_at": "zone-boundary point k = (0.5, 0, 0)", "valence_spin_splitting_meV": 0, "valence_spin_splitting_coefficient_α_eV_Å": 0, "conduction_spin_splitting_meV": 0, "conduction_spin_splitting_coefficient_α_eV_Å": 0}, "ground_state": {"method": "r²SCAN+rVV10", "program": "dft", "energy_above_hull_meV_per_atom": 0, "magnetic_order": "none"}, "notes_on_the_results": {"notes": ["Without the coupling, neither edge is a threefold level that lies clear of the other bands, so no split-off energy is given."]}, "run_times": {"this_property": ["r²SCAN single point (14 atoms, 24 k-points): 13 s on 4 vCPUs (AMD EPYC).", "r²SCAN single point (14 atoms, 100 k-points): 15 s on 16 vCPUs (AMD EPYC).", "r²SCAN single point with band energies (14 atoms, 24 k-points, bands at 76 k-points): 14 s on 16 vCPUs (AMD EPYC).", "r²SCAN single point with band energies, 2 runs (14 atoms, 24 k-points): 16 s (bands at 10 k-points) and 20 s (bands at 21 k-points) on 4 vCPUs (AMD EPYC).", "r²SCAN+SOC single point with band energies (14 atoms, 24 k-points, with a search for the band edges over many further k-points): 29 s on 16 vCPUs (AMD EPYC).", "Together these used 19 vCPU-minutes."]}}